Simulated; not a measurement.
{"title": "On fluorinated α-Al₂O₃(0001), with 15.3 F per nm², one Al atom takes 1 acac in exchange for the surface's halide", "sort": "ligand exchange", "process": "A model of a step in thermal atomic layer etching. Materials and reagents are varied systematically, so this pair needn't be a known or workable etch.", "surface": "fluorinated α-Al₂O₃(0001), with 15.3 F per nm². The reacting atom is one of the top Al atoms, chosen for its bonds to F. It starts with 3 O and 3 F as neighbours, of which no F is terminal.", "notation": "Each energy is that of its equation's right side less the left, so it's negative where energy is released. What isn't in square brackets is a gas. acac is acetylacetonate.", "series": [{"series": "On fluorides and fluorinated surfaces, a metal atom takes 1 acac in exchange for the surface's halide", "what_changes": "the surface", "here": "fluorinated α-Al₂O₃(0001), with 15.3 F per nm²"}, {"series": "On surfaces of Al₂O₃ that end in a halide, a metal atom takes 1 acac in exchange for the surface's halide", "what_changes": "the face or the site", "here": "fluorinated α-Al₂O₃(0001), with 15.3 F per nm²"}, {"series": "On fluorinated α-Al₂O₃(0001), with 15.3 F per nm², one Al atom takes 1 of an anionic ligand in exchange for the surface's halide", "what_changes": "the ligand", "here": "acac"}, {"series": "On fluorinated α-Al₂O₃(0001), with 15.3 F per nm², one Al atom takes one acac after another", "what_changes": "their number", "here": 1}], "method": {"slab": "The slab was cut from the bulk crystal, with 4 Al–O₃–Al layers, of which the lowest is held. Each outer Al and its three O were replaced by three F. Its back has the same ending, which is held too. For this record DFT relaxed all but the 28 held atoms of the slab's 126 (Al₄₂O₄₂F₄₂), in a periodic cell of 12.58 by 12.58 Å at 120° (1.37 nm²) that is 25 Å high.", "dft": "Plane-wave PAW DFT in our DFT code, with a cutoff of 570 eV (around which the plane waves fade out), the Γ point alone, Gaussian smearing of 0.02 eV and a dipole correction. Each gas is one molecule in a box, at the same cutoff. Structures were converged on r²SCAN+rVV10's own forces, to 0.03 eV/Å unless a doubt says otherwise, by our optimiser, in which a learned potential only chooses the next point. Each energy is then a single point with a search for lower electronic states, magnetic ones included. The values in HSE06-D3(BJ), rev-vdW-DF2, RPBE and ωB97M-V are such single points on r²SCAN+rVV10's structures, and not those methods' own minima or saddles. RPBE has no dispersion term, so can put a state that dispersion binds, as it does a large adsorbed molecule, far too high.", "search": "Each changed surface was searched with the potential PET-MAD-S 1.6, learned from r²SCAN without spin, with D3(BJ) added, in 144 to 480 relaxations from random starts, short hot dynamics, ligands placed anew and hops of anions. Only forms in which every ligand is whole and bonded to the reacting atom, and no other metal atom has moved by over 1.6 Å, were counted. Those counts include a deeper search, from new starts and with more moves of anions, for the surface without its Al atom and 3 F. The vacancy was also searched without the limit on moves, which gained 0.1 eV at most. More starts were then made from these states' forms and their relatives' (with other ligands, or more or fewer, on this slab or a like one), and most were first relaxed and ranked with a second learned potential. Such a start led DFT to the given form of [the surface with 1 acac on its Al atom and 1 F fewer]. This record's counts and times leave out that ranking, and the starts that weren't kept. Molecules' shapes and spins were searched with the learned potential OrbMol-v2. DFT relaxed the lowest one or few of each, and its own lowest is given. A lower form may exist."}, "known_errors": ["This sort missed our check against the temperatures at which chlorosilanes and TiCl₄ begin to etch fluoride powders, which tests only an order. Over 17 cases, the energy of an atom's whole removal from one flat face in r²SCAN+rVV10 put 28 of 38 like pairs (74%) in the measured order, where the mark was 75% and chance gives 50%. Those cases rest on seven slabs, and no other ligand or sort of surface was tested.", "A search with twice the effort and another seed led DFT to a form of one of the changed surfaces over 0.1 eV lower in 11 of 46 repeated cases (by up to 1.33 eV). Those repeats were made without any deeper search. On halides, slabs with 1.5 to 2.1 times the atoms changed 12 cases' energies by 0.076 eV on average (2.1% of their mean size), and by at most 0.22. VASP, on the same structures and where it found the same total moments, changed 26 cases' energies by 0.035 eV on average (1.3% of their mean size), and by at most 0.18. A finer k-mesh changed 24 cases' energies by 0.007 eV on average (0.2% of their mean size), and by at most 0.08.", "With two or more ligands on the atom, one search alone can miss a far lower form. ", "Molecules and crystals passed our check of the changes between like cases, against measured or tabulated enthalpies, which include the vibrations that these energies lack. r²SCAN+rVV10's mean errors, with their shares of the enthalpies' mean size, were 0.17 eV (5%) for 19 sublimations of halides, 0.10 eV (9%) for 13 gaseous dimers and adducts, 0.31 eV (33%) for 9 gas reactions that each exchange two to four F for Cl (half of it from InF₃ alone) and 0.33 eV (35%) for 4 reactions that form gaseous acetylacetonates. In the first two groups its values mostly lie above the enthalpies. On r²SCAN+rVV10's structures the four shares were 4, 8, 50 and 52% in HSE06-D3(BJ); 11, 10, 39 and 46% in rev-vdW-DF2; 43, 42, 41 and 53% in RPBE; 4, 5, 35 and 24% in ωB97M-V.", "Energies are electronic ones, extrapolated to no smearing, with no zero-point, thermal or entropy terms and no spin–orbit coupling. They hold for this slab and coverage, and the slab's size wasn't varied for this case.", "These are differences between minima. No barrier was calculated, nor any decomposition of the ligands, and each gas is the one written molecule, though some would condense or form larger ones."], "doubts": ["Its metal atoms are sixfold, under a closed layer of bridging F, so it's probably far less reactive than a rough fluorinated surface."], "values": [{"quantity": "energy to take up the last ligand from its acid", "definition": "[the starting surface] + Hacac → [the surface with 1 acac on its Al atom and 1 F fewer] + HF", "eV": {"r²SCAN+rVV10": 1.21, "HSE06-D3(BJ)": 1.0, "rev-vdW-DF2": 1.19, "RPBE": 1.79, "ωB97M-V": 0.94}, "agreement": "The 4 methods with dispersion agree on the sign, and span 0.27 eV, or 22% of r²SCAN+rVV10's value. RPBE, without dispersion, has the same sign as r²SCAN+rVV10."}, {"quantity": "energy for the atom to leave with its ligands", "definition": "[the surface with 1 acac on its Al atom and 1 F fewer] → [the surface without its Al atom and 3 F] + AlF₂(acac)", "eV": {"r²SCAN+rVV10": 2.45, "HSE06-D3(BJ)": 2.41, "rev-vdW-DF2": 1.78, "RPBE": -0.23, "ωB97M-V": 2.51}, "agreement": "The 4 methods with dispersion agree on the sign, and span 0.73 eV, or 30% of r²SCAN+rVV10's value. RPBE, without dispersion, has the opposite sign to r²SCAN+rVV10."}, {"quantity": "energy for the atom to leave as its plain halide", "definition": "[the starting surface] → [the surface without its Al atom and 3 F] + AlF₃", "eV": {"r²SCAN+rVV10": 4.86, "HSE06-D3(BJ)": 4.6, "rev-vdW-DF2": 4.01, "RPBE": 2.45, "ωB97M-V": 4.67}, "agreement": "The 4 methods with dispersion agree on the sign, and span 0.85 eV, or 17% of r²SCAN+rVV10's value. RPBE, without dispersion, has the same sign as r²SCAN+rVV10."}, {"quantity": "energy of the whole removal from this site", "definition": "[the starting surface] + Hacac → [the surface without its Al atom and 3 F] + AlF₂(acac) + HF", "eV": {"r²SCAN+rVV10": 3.66, "HSE06-D3(BJ)": 3.41, "rev-vdW-DF2": 2.97, "RPBE": 1.56, "ωB97M-V": 3.46}, "agreement": "The 4 methods with dispersion agree on the sign, and span 0.69 eV, or 19% of r²SCAN+rVV10's value. RPBE, without dispersion, has the same sign as r²SCAN+rVV10."}, {"quantity": "energy to take up the last ligand from another reagent", "definition": "[the starting surface] + Sn(acac)₂ → [the surface with 1 acac on its Al atom and 1 F fewer] + SnF(acac)", "eV": {"r²SCAN+rVV10": 0.98, "HSE06-D3(BJ)": 0.77, "rev-vdW-DF2": 0.93, "RPBE": 1.23, "ωB97M-V": 0.8}, "agreement": "The 4 methods with dispersion agree on the sign, and span 0.21 eV, or 21% of r²SCAN+rVV10's value. RPBE, without dispersion, has the same sign as r²SCAN+rVV10."}, {"quantity": "energy of the whole removal from this site by that reagent", "definition": "[the starting surface] + Sn(acac)₂ → [the surface without its Al atom and 3 F] + AlF₂(acac) + SnF(acac)", "eV": {"r²SCAN+rVV10": 3.43, "HSE06-D3(BJ)": 3.18, "rev-vdW-DF2": 2.71, "RPBE": 0.99, "ωB97M-V": 3.31}, "agreement": "The 4 methods with dispersion agree on the sign, and span 0.72 eV, or 21% of r²SCAN+rVV10's value. RPBE, without dispersion, has the same sign as r²SCAN+rVV10."}], "states": {"about": "All of these are r²SCAN+rVV10's, unless a key names another method. An atom's number is its place in the cell, and a bonded neighbour is any atom within about 1.3 times the sum of the covalent radii. A slab's gap and edges are those of the whole thin slab at its k-points, surface states and underside included, so they aren't the material's own. Where a molecule has no bound empty level, its LUMO is a state of its box. The dipole is the whole cell's, and is positive where its positive end is on top. Numbers differ from state to state. Positions are those of the reacting atom, its ligands and their bonded neighbours, or of the atoms around a vacancy, with the vacuum along +z.", "each": [{"state": "the starting surface", "formula": "Al₄₂O₄₂F₄₂", "bonded_neighbours_Å": {"Al104": "F113 1.76, F116 1.76, F120 1.76, O79 1.92, O74 1.92, O73 1.92"}, "bonds_that_tie_it_to_the_surface_Å": {"Al104": [1.76, 1.76, 1.76, 1.92, 1.92, 1.92]}, "bader_charges_e": {"Al104": 2.62}, "gap_eV": {"r²SCAN+rVV10": 7.71, "HSE06-D3(BJ)": 8.7}, "band_edges_from_the_vacuum_eV": {"r²SCAN+rVV10": {"highest_filled": -9.32, "lowest_empty": -1.61}, "HSE06-D3(BJ)": {"highest_filled": -10.19, "lowest_empty": -1.5}}, "dipole_e_Å": -0.04, "positions_Å": "O73 1.11 0.96 10.24; O74 0.28 -1.44 10.24; O79 -1.39 0.48 10.24; Al104 0.00 0.00 11.48; F113 1.52 -0.31 12.31; F116 -1.03 -1.15 12.31; F120 -0.49 1.47 12.31"}, {"state": "the surface with 1 acac on its Al atom and 1 F fewer", "formula": "Al₄₂C₅H₇O₄₄F₄₁", "other_starts_relaxed_by_dft_lie_higher_by_eV": [0.42, 0.45, 0.54, 0.54], "bonded_neighbours_Å": {"Al104": "F119 1.76, F113 1.77, O126 1.80, O74 1.92, O79 1.93, O73 1.94"}, "bonds_that_tie_it_to_the_surface_Å": {"Al104": [1.76, 1.77, 1.92, 1.93, 1.94]}, "ligands'_bonds_to_metal_atoms_Å": ["acac: O126–Al96 1.91, O126–Al104 1.80"], "rise_from_its_starting_place_Å": 0.04, "bader_charges_e": {"Al104": 2.61, "O126": -1.46, "O132": -1.18, "sum over the ligands": -0.83}, "gap_eV": {"r²SCAN+rVV10": 3.51, "HSE06-D3(BJ)": 4.86}, "band_edges_from_the_vacuum_eV": {"r²SCAN+rVV10": {"highest_filled": -6.25, "lowest_empty": -2.74}, "HSE06-D3(BJ)": {"highest_filled": -7.19, "lowest_empty": -2.33}}, "dipole_e_Å": -0.23, "positions_Å": "O73 1.11 0.96 10.24; O74 0.27 -1.44 10.27; O79 -1.39 0.48 10.26; Al96 -0.89 -2.59 11.22; Al104 0.00 0.00 11.51; F113 1.56 -0.28 12.29; F119 -0.47 1.51 12.31; O126 -0.99 -1.16 12.48; C127 -0.99 -1.24 13.88; C128 -2.32 -1.02 14.51; C129 0.15 -1.49 14.53; C130 0.32 -1.56 16.00; C131 1.75 -1.74 16.44; O132 -0.59 -1.50 16.81; H133 -2.87 -0.25 13.99; H134 -2.18 -0.77 15.56; H135 -2.90 -1.94 14.47; H136 1.05 -1.65 13.96; H137 2.37 -0.93 16.05; H138 2.15 -2.67 16.03; H139 1.80 -1.77 17.53"}, {"state": "Hacac", "formula": "C₅H₈O₂", "bonded_neighbours_Å": {"H1": "O8 1.03"}, "bader_charges_e": {"H1": 0.65, "O8": -1.2}}, {"state": "HF", "formula": "HF", "bonded_neighbours_Å": {"H1": "F2 0.92"}, "bader_charges_e": {"H1": 0.72, "F2": -0.72}}, {"state": "the surface without its Al atom and 3 F", "formula": "Al₄₁O₄₂F₃₉", "bonded_neighbours_Å": {"O74": "Al96 1.75, Al70 1.79, Al62 1.88", "O79": "Al92 1.75, Al69 1.79, Al62 1.88", "O73": "Al95 1.75, Al67 1.79, Al62 1.88", "Al96": "O74 1.75, O78 1.82, O83 1.86, F112 1.85, F118 1.86", "Al92": "O79 1.75, O76 1.82, O82 1.86, F106 1.85, F116 1.86", "Al95": "O73 1.75, O81 1.82, O88 1.86, F115 1.85, F111 1.86", "F116": "Al103 1.78, Al92 1.86", "F111": "Al99 1.78, Al95 1.86"}, "gap_eV": {"r²SCAN+rVV10": 6.72, "HSE06-D3(BJ)": 7.78}, "dipole_e_Å": 0.28, "positions_Å": "O73 7.45 11.89 10.23; O74 6.58 9.39 10.23; O79 4.84 11.39 10.23; Al92 4.46 12.93 10.98; Al95 8.96 11.46 10.98; Al96 5.44 8.29 10.98; F111 8.82 12.80 12.26; F116 3.37 12.13 12.26"}, {"state": "AlF₂(acac)", "formula": "AlC₅H₇O₂F₂", "bonded_neighbours_Å": {"Al1": "F2 1.65, F3 1.65, O10 1.80, O4 1.80"}, "bader_charges_e": {"Al1": 2.6, "F2": -0.88, "F3": -0.88, "O4": -1.35, "O10": -1.35}, "homo_lumo_gap_eV": {"r²SCAN+rVV10": 3.88, "HSE06-D3(BJ)": 4.72}, "positions_Å": "Al1 7.60 10.07 7.10; F2 6.19 9.71 6.33; F3 8.78 10.78 6.19; O4 7.27 11.06 8.56; C5 7.49 10.70 9.78; C6 7.14 11.71 10.81; C7 8.03 9.46 10.13; C8 8.38 8.48 9.20; C9 8.95 7.18 9.64; O10 8.25 8.62 7.93; H11 7.33 11.36 11.82; H12 6.08 11.97 10.71; H13 7.70 12.63 10.63; H14 8.18 9.25 11.18; H15 9.04 7.11 10.72; H16 9.93 7.04 9.18; H17 8.31 6.37 9.27"}, {"state": "AlF₃", "formula": "AlF₃", "bonded_neighbours_Å": {"Al1": "F4 1.63, F3 1.63, F2 1.63"}, "bader_charges_e": {"Al1": 2.6, "F4": -0.87}}, {"state": "Sn(acac)₂", "formula": "SnC₁₀H₁₄O₄", "bonded_neighbours_Å": {"Sn1": "O8 2.15, O22 2.15, O2 2.26, O16 2.26"}, "bader_charges_e": {"Sn1": 1.45, "O22": -1.25}}, {"state": "SnF(acac)", "formula": "SnC₅H₇O₂F", "bonded_neighbours_Å": {"Sn1": "F2 1.96, O9 2.13, O3 2.13"}, "bader_charges_e": {"Sn1": 1.44, "F2": -0.76, "O9": -1.25}}]}, "run_times": ["r²SCAN+rVV10 relaxation in our DFT code, with the learned potential PET-MAD choosing the steps, 8 runs (122 to 139 atoms): 31 to 119 s each on 16 vCPUs (AMD EPYC, AMD EPYC 9755).", "r²SCAN+rVV10 single point in our DFT code, with a search for lower electronic states, 8 runs (122 to 139 atoms): 44 to 185 s each on 16 vCPUs (AMD EPYC, AMD EPYC 9755, Intel Xeon).", "search for low forms with the learned potential PET-MAD and D3(BJ), 5 runs (122 to 139 atoms): 1,740 to 4,270 s each on 16 vCPUs (AMD EPYC, Intel Xeon).", "search for low forms with the learned potential PET-MAD and D3(BJ) (126 atoms): 1,660 s on 32 vCPUs (Intel Xeon).", "rev-vdW-DF2 single point in our DFT code, with a search for lower electronic states, 4 runs (122 to 139 atoms): 33 to 100 s each on 16 vCPUs (AMD EPYC, AMD EPYC 9755, Intel Xeon).", "RPBE single point in our DFT code, with a search for lower electronic states, 4 runs (122 to 139 atoms): 27 to 58 s each on 16 vCPUs (AMD EPYC, AMD EPYC 9755).", "HSE06-D3(BJ) single point in our DFT code, with a search for lower electronic states, 3 runs (122 to 126 atoms): 11 to 13 s each on one H200.", "ωB97M-V single point in our DFT code, with a search for lower electronic states, 3 runs (122 to 126 atoms): 25 to 26 s each on one H200.", "HSE06-D3(BJ) single point in our DFT code, with a search for lower electronic states (139 atoms): 16 s on one H100.", "ωB97M-V single point in our DFT code, with a search for lower electronic states (139 atoms): 31 s on one H100.", "search for a molecule's low forms with the learned potential OrbMol-v2, 6 runs (2 to 29 atoms): 16 to 932 s each on 8 vCPUs (AMD EPYC).", "r²SCAN+rVV10 relaxation of a molecule in our DFT code, with the learned potential OrbMol-v2 choosing the steps, 6 runs (2 to 29 atoms): 12 to 823 s each on 16 vCPUs (AMD EPYC).", "r²SCAN+rVV10 single point of a molecule in our DFT code, with a search for lower electronic states, 4 runs (2 to 16 atoms): 29 to 53 s each on 8 vCPUs (AMD EPYC).", "rev-vdW-DF2 single point of a molecule in our DFT code, with a search for lower electronic states, 4 runs (2 to 16 atoms): 18 to 34 s each on 8 vCPUs (AMD EPYC).", "RPBE single point of a molecule in our DFT code, with a search for lower electronic states, 4 runs (2 to 16 atoms): 9 to 20 s each on 8 vCPUs (AMD EPYC).", "HSE06-D3(BJ) single point of a molecule in our DFT code, with a search for lower electronic states, 3 runs (15 to 29 atoms): 13 to 19 s each on one H200.", "ωB97M-V single point of a molecule in our DFT code, with a search for lower electronic states, 4 runs (15 to 29 atoms): 18 to 29 s each on one H200.", "HSE06-D3(BJ) single point of a molecule in our DFT code, with a search for lower electronic states, 2 runs (2 to 4 atoms): 19 to 20 s each on 8 vCPUs (AMD EPYC).", "ωB97M-V single point of a molecule in our DFT code, with a search for lower electronic states, 2 runs (2 to 4 atoms): 63 to 66 s each on 8 vCPUs (AMD EPYC).", "r²SCAN+rVV10 single point of a molecule in our DFT code, with a search for lower electronic states, 2 runs (17 to 29 atoms): 33 to 47 s each on 16 vCPUs (AMD EPYC).", "rev-vdW-DF2 single point of a molecule in our DFT code, with a search for lower electronic states, 2 runs (17 to 29 atoms): 25 to 32 s each on 16 vCPUs (AMD EPYC).", "RPBE single point of a molecule in our DFT code, with a search for lower electronic states, 2 runs (17 to 29 atoms): 17 s each on 16 vCPUs (AMD EPYC).", "HSE06-D3(BJ) single point of a molecule in our DFT code, with a search for lower electronic states (17 atoms): 13 s on one H100."]}